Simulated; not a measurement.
{"formula": "CrSi", "space_group": "P2_13", "property": "relaxed structure and ground state", "method": {"name": "PBE", "program": "dft", "in_general": "The crystal is relaxed with density functional theory in a plane-wave PAW code, using PBE, a GGA functional, with spin. DFT starts from a learned potential's guess (PET-MAD or PET-OMat) where that lies near the starting structure, and from the starting structure too where the guess goes far. A few collinear magnetic orders are tried wherever a moment survives, and the relaxation keeps the starting symmetry unless such an order lowers it. All this is at 0 K, for perfectly ordered crystals, without zero-point energy, spin–orbit coupling, a Hubbard U or long-range dispersion forces."}, "caution": "Some of these results are doubtful; see the notes after them.", "values": {"volume_Å3_per_atom": 12.11, "density_g_per_cm3": 5.49, "formation_energy_eV_per_atom": -0.286, "band_gap_eV": 0.0, "magnetic_order": "ferromagnetic", "net_spin_moment_μB_per_formula_unit": 0.31, "largest_atomic_spin_moment_μB": 0.29}, "structure": {"cell": {"a": 4.593}, "sites": [["Cr", "4a", 0.1123, 0.1123, 0.1123], ["Si", "4a", 0.4025, 0.4025, 0.4025]], "relaxed_in": "PBE", "starting_structure": "a measured one from the Crystallography Open Database", "before_relaxation": {"space_group": "P2_13", "cell": {"a": 4.62}, "sites": [["Cr", "4a", 0.114, 0.114, 0.114], ["Si", "4a", 0.404, 0.404, 0.404]]}}, "measured": ["Measured at an unlisted temperature: a = 4.620 Å (Arkiv foer Kemi, Mineralogi och Geologi, A 11, 1, 1934; COD 1010034). Cells that old were often given in kX units, and so may be 0.2% too short. The relaxed volume is 1.7% smaller. In the measured cell, the relaxed fractional coordinates put every atom within 0.02 Å of its measured place."], "notes_on_the_results": {"notes": ["Relaxed CrSi: space group P2_13, 8 atoms in the primitive cell, 12.11 Å³ per atom, 5.49 g/cm³", "Neighbours: Cr has 7 Si (1 at 2.31, 3 at 2.43 and 3 at 2.55 Å) and 6 Cr at 2.82 Å. Si has 7 Cr (1 at 2.31, 3 at 2.43 and 3 at 2.55 Å). The shortest Si–Si distance is 2.84 Å.", "Formation energy: −0.286 eV per atom, from antiferromagnetic bcc Cr (space group Im-3m) and Si (space group Fd-3m).", "Magnetism: undecided, since the lowest states are too close to rank with confidence. One has no moments, and the results here are for another, which is ferromagnetic, with a net moment of 0.31 μB per formula unit (μ₀M = 0.150 T). The moments within atomic spheres, whose radii are about 0.4 of each atom's shortest bond and so grow with it, are Cr 0.29 μB. DFT often gives a metal weak moments that the real one lacks, so these may not be real.", "This is the lowest state found from 14 collinear starts. With each relaxed and with the full k-points, the best other state, which has no moments, lies 0.4 meV per Cr higher.", "Band gap (PBE): none, so it is a metal. The density of states at the Fermi level, averaged over about 0.1 eV, is 1.06 per eV per atom. Its spin polarisation is 5%, in favour of the majority spin."]}, "run_times": {"this_calculation": ["PBE single point, 10 runs: from 3 s (8 atoms, 432 k-points, light settings) to 14 s (8 atoms, 432 k-points, spin-polarised, light settings) on 4 vCPUs (AMD EPYC), summing to 88 s.", "PBE single point, 7 runs (16 atoms, spin-polarised, light settings): from 7 s (6×6×6 k-mesh) to 27 s (216 k-points) on 16 vCPUs, summing to 98 s.", "PBE relaxation, 3 runs (8 atoms, 432 k-points): from 5 s (5 steps) to 22 s (spin-polarised, 6 steps) on 4 vCPUs (AMD EPYC), summing to 40 s.", "PBE single point (16 atoms, 216 k-points, spin-polarised, light settings): 10 s on 16 vCPUs (AMD EPYC).", "PBE single point with band energies (8 atoms, 1,024 k-points, bands at 121 k-points, spin-polarised): 15 s on 4 vCPUs (AMD EPYC).", "Together these used 38 vCPU-minutes."]}}